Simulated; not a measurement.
{"formula": "Sc2TiRu3", "space_group": "P4/mmm", "property": "optical response and colour of a metal", "method": {"name": "r²SCAN", "program": "dft", "known_error": "In our tests on 21 metals, its reflectance near 633 nm missed the measured one by 4 percentage points in the median, but by 19 to 28 in copper, TiN and AuAl₂, and in an earlier test by 38 in VN."}, "notes": ["The spectrum is that of independent particles, without local fields or spin–orbit coupling. The free electrons' damping isn't calculated, but taken as 0.1 eV. The transitions between bands are smeared by 0.1 eV, and their lifetimes, which would smooth peaks and dips, are left out.", "A reflectance is a flat surface's at normal incidence, and the colour is that of its mirror reflection in daylight. They and ε are means over polarisations. The film is free-standing and has that mean ε, and the sunlight is AM1.5G. The sphere is far smaller than the wavelength, and a value for a range is a mean over photon energy.", "The lowest plasmon is taken as the first energy at which ε₁ rises through zero with an ε₂ under 2, or under 5 if that zero is sharp. The strongest peak of energy loss can lie far higher. Over 8 eV ε₁ often grazes zero, so the plasmon can be many eV wide, and another zero could have counted. Its energy hasn't been tested against measurement."], "structure": {"cell": {"a": 3.136, "c": 9.522}, "sites": [["Sc", "2g", 0, 0, 0.3314], ["Ti", "1a", 0, 0, 0], ["Ru", "1d", 0.5, 0.5, 0.5], ["Ru", "2h", 0.5, 0.5, 0.1547]], "relaxed_in": "r²SCAN", "starting_structure": "a calculated one from the Alexandria database"}, "values": {"unscreened_plasma_energy_of_free_electrons_eV": 6.33, "least_unscreened_plasma_energy_over_polarisations_eV": 6.1, "polarisation_of_plasmon_and_onset": "none, as they are those of the mean ε", "lowest_plasmon_eV": 11.15, "interband_onset_eV": null, "reflectance_percent": {"450 nm": 49, "550 nm": 51, "633 nm": 50, "650 nm": 49}, "permittivity_at_633_nm": {"ε1": 8.9, "ε2": 21}, "interband_ε2": {"0.5 eV": 35, "0.75 eV": 15, "1 eV": 5.5, "1.25 eV": 3.8, "1.5 eV": 7.8, "2 eV": 20, "3 eV": 22, "5 eV": 13}, "colour_CIELAB": {"L*": 76, "a*": -1, "b*": 1, "C*": 1}, "sunlight_absorbed_by_an_opaque_piece_percent": 42, "daylight_through_a_10_nm_film_percent": 21, "width_of_hyperbolic_range_eV": 0.0, "absorption_of_a_small_sphere_in_water_um2_per_um3": {"400 to 700 nm": 9.9, "700 to 1350 nm": 8.0}, "mean_interband_ε2_from_800_to_2500_nm": 11}, "ground_state": {"method": "r²SCAN", "program": "dft", "energy_above_hull_meV_per_atom": 4, "magnetic_order": "none"}, "notes_on_the_results": {"notes": ["The free electrons' plasma energy is 6.33 eV (6.4 across c and 6.1 along c). The mean ε₁ first rises through zero at 1.36 eV, but with an ε₂ of 6.2 that is too damped to count as a plasmon. The lowest zero that is sharp, or has little loss, is the plasmon at 11.15 eV.", "Up to 8 eV, the mean ε₂ of the transitions between bands has a local peak of 23 at 3.1 eV. It is already over 1 at 0.3 eV, the lowest energy that is looked at, so no onset is given. A clear window, in which it stays under 1 just above the plasmon, is looked for only where the plasmon lies under 5 eV.", "Between 0.5 and 5 eV, a small sphere of it in water absorbs with its most prominent peak at 1.31 eV, where its cross-section for each volume is 24 μm² per μm³ and ε is −3.9 + 5.3i for the polarisation that absorbs most. By 5 eV that cross-section has risen further, to 37. The sphere's plasmon needs ε₁ near −3.5 and a small ε₂.", "From 3.75 eV to 4.33 eV, ε₁ is negative for one polarisation and positive for another, and that is the widest of several such stretches. But to count as hyperbolic it has to be larger in size than ε₂ in both, and no such range is 0.05 eV wide. Within that stretch it comes nearest at 4.16 eV, where ε is −5.7 + 19i across c and 1.8 + 19i along c."]}, "run_times": {"this_property": ["r²SCAN single point with independent-particle optics (6 atoms, 588 k-points, 147-point k-mesh for the optics, 101 bands, k·p interpolation between the k-points): 51 s on 4 vCPUs (AMD EPYC)."]}}